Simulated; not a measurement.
{"formula": "PtAs2", "space_group": "Pa-3", "property": "point defect", "of": {"defect": "C on As's site"}, "method": {"name": "HSE06 supercell at one k-point, with the atoms held where r²SCAN left them after a search in PBEsol, and corrected for its size", "program": "VASP 6.6.1, with our DFT code for the band gap and the permittivities, and pydefect 0.10.1 for the correction", "known_error": "Only two deep acceptors' levels were checked, which were 0.06 and 0.13 eV deeper than measured."}, "notes": ["Charges from +1 to −1 were calculated, in a supercell of 48 atoms whose images lie 10.4 Å apart. There, at one mean-value k-point, away from Γ, VASP relaxed eight defect structures with PBEsol, and then, with r²SCAN, the best at each charge that the defect held. A relaxation stops, often at its first step in the second functional, once it is predicted to gain under 4 meV more in the first or 8 meV in the second, and that gain is counted. One that runs out of steps may have up to 50 meV left. The size correction (after Kumagai and Oba) uses a static permittivity of 27.", "This method can miss carriers that trap themselves on low-spin Co in its oxides, so it may miss one on Pt here, and a shallow level may in truth be deep.", "Only the nearest neighbours are listed, so longer bonds may be left out.", "A shallow level's depth isn't the hybrid's own, since the model takes its mass and permittivity from the study in r²SCAN."], "caution": "Some of these results are doubtful; see the notes after them.", "structure": {"cell": {"a": 6.009}, "sites": [["Pt", "4a", 0, 0, 0], ["As", "8c", 0.384, 0.384, 0.384]], "relaxed_in": "r²SCAN", "starting_structure": "a measured one from the Crystallography Open Database"}, "values": {"host_band_gap_eV": 0.61, "stable_charges": [0, -1], "transition_levels": [{"charges": "0/-1", "above_valence_band_eV": 0.0, "below_conduction_band_eV": 0.61, "kind": "shallow acceptor"}]}, "ground_state": {"method": "r²SCAN", "program": "our DFT code", "energy_above_hull_meV_per_atom": 0, "magnetic_order": "none"}, "notes_on_the_results": {"notes": ["VASP then ran HSE06 on two of the defect's structures and on the perfect cell, with the atoms held. Those are the states that were stable in r²SCAN or might become so, and the hybrid hasn't tested any other charge. The valence-band top is the perfect cell's highest level, moved by r²SCAN's step from its k-point to the true top, and the gap of 0.6 eV is HSE06's by our DFT code. These values leave out spin–orbit coupling, which widens the ground state's gap by 0.02 eV.", "As the Fermi level rises through the gap, the defect's charge goes from 0 to −1. (0/−1) is shallow: no deeper state of its hole was found, and a hydrogen-like model with a calculated band mass of 0.22 free-electron masses binds it by under 0.01 eV. No positive state was found to be stable in the gap.", "Counting from the valence-band top, the study from r²SCAN's energies, in the same gap, has (0/−1) shallow, under 0.01 eV from the valence-band top by a hydrogen-like model.", "At a charge of −1, it has 1 As at 2.05 Å and 3 Pt at 2.37 Å, where As had 1 As at 2.42 Å and 3 Pt at 2.51 Å.", "In HSE06 some of the charge is in a band at a charge of 0, so that state is left out.", "These further numbers aren't settled. A state at a charge of 0 isn't counted, since some of the charge is in a band. If it is counted, then by HSE06's own states, at 0 and −1, (0/−1) lies 0.05 eV inside the valence band. The energy of so spread a hole depends on the cell. At its one k-point, the perfect crystal's highest filled level lies 0.31 eV below the valence-band top, and the hole gains up to 0.15 eV by exchange with itself.", "The remaining notes are on the crystal's structure and ground state.", "In r²SCAN, a gap as narrow as this crystal's is often half the real one, or less."]}, "run_times": {"this_property": ["Our DFT code, r²SCAN single point (12 atoms, 54 k-points): 7 s on 4 vCPUs (AMD EPYC).", "Our DFT code, HSE06 single point with band energies (12 atoms, 5×5×5 k-mesh, bands at 3 k-points): 2.0 min on 16 vCPUs (AMD EPYC).", "Our DFT code, r²SCAN single point with band energies (12 atoms, 5×5×5 k-mesh, bands at 4 k-points): 7 s on 4 vCPUs (AMD EPYC).", "Our DFT code, r²SCAN DFPT Γ-point phonons, permittivity and Born charges with their ground state (12 atoms, 5×5×5 k-mesh, further k-points of its own for the field's response): 61 s on 16 vCPUs (Intel Xeon).", "pydefect, finite-size charge corrections, 8 runs: 2 s each on 4 vCPUs (AMD EPYC), summing to 16 s.", "Its runs, timed or not, include those on the perfect crystal, and the semilocal search for the defect's structures."]}}